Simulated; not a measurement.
{"formula": "Y3ScO6", "space_group": "R-3", "property": "core-level binding energy in X-ray photoemission", "of": {"line": "Y 3d5/2"}, "method": {"name": "HSE06 without the valence electrons' spin–orbit coupling, with a core electron taken out of one atom in a supercell of 40 atoms, and the valence electrons relaxed (ΔSCF)", "program": "dft", "known_error": "In our tests without moments, this calculation in HSE06 put 15 measured lines of elements past Ti too low by 0.4 to 2.8 eV, so only differences between one element's crystals should be set against measurements."}, "notes": ["The hole leaves the supercell charged. The DFT code adds 0.65 eV for its periodic images, with the electrons' permittivity of 3.8 to 3.9 that it gives in r²SCAN.", "Counted from the valence band's top, an energy tells as much of that top as of the atom's charge, and a spectrum that is counted from the Fermi level would lie higher.", "The energies are the calculation's own, with no measured line to set their scale. In the supercell, the DFT code's search for a lower state of the electrons was off. Satellites, vibrations and surfaces are left out.", "The remaining notes are on the crystal's structure and ground state.", "The gap in r²SCAN is typically 20 to 30% too narrow, by our tests."], "structure": {"cell": {"a": 9.444, "c": 10.956}, "sites": [["Y", "18f", 0.0412, 0.267, 0.2058], ["Sc", "3a", 0, 0, 0], ["Sc", "3b", 0, 0, 0.5], ["O", "18f", 0.0278, 0.1856, 0.8797], ["O", "18f", 0.0274, 0.2092, 0.4033]], "relaxed_in": "r²SCAN", "starting_structure": "a calculated one from the Materials Cloud three-dimensional crystals database, as copied in the data set Massive Atomic Diversity"}, "values": {"binding_energy_from_the_valence_band_top_eV": 152.79, "counted_from": "the valence band's top"}, "ground_state": {"method": "r²SCAN", "program": "dft", "energy_above_hull_meV_per_atom": 0, "magnetic_order": "none"}, "notes_on_the_results": {"notes": ["The same calculation in plain r²SCAN gives 154.82 eV. Part of that difference is the core's own, and alike in all of the element's crystals."]}, "run_times": {"this_property": ["HSE06 single point (20 atoms, 18 k-points): 13 s on 16 vCPUs (AMD EPYC).", "r²SCAN DFPT permittivity and Born charges with their ground state (20 atoms, 54 k-points, 54-point k-mesh for the density and further k-points of its own for the field's response): 11 s on 16 vCPUs (AMD EPYC).", "pydefect, image-charge correction: 1 s on 4 vCPUs (Intel Xeon).", "HSE06 ΔSCF core-level binding energy from a ground state and a spin-polarised core-hole run (40 atoms, 9 k-points): 10 min on 16 vCPUs (AMD EPYC).", "r²SCAN single point (20 atoms, 18 k-points): 7 s on 4 vCPUs (AMD EPYC).", "r²SCAN ΔSCF core-level binding energy from a ground state and a spin-polarised core-hole run (40 atoms, 9 k-points): 36 s on 16 vCPUs (AMD EPYC).", "Together these used 3.0 vCPU-hours."]}}